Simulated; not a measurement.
{"formula": "Li2TaSbO6", "space_group": "R3", "property": "relaxed structure and formation energy", "method": {"name": "r²SCAN", "program": "dft", "known_error": "On oxides and halides in our tests, it missed measured formation enthalpies by 0.07 eV per atom and volumes by 1% on average. Its competing phases and elements may have used any of our builds. Put on one zero, their energies agreed within 0.13 meV per atom in nine of ten, but about one magnetic run in fifty ended in another state."}, "notes": ["A learned potential took the relaxation's first steps, and DFT finished it. No distortion of lower symmetry was looked for, except any that an order of spins or orbitals brings, so the crystal may be unstable against one.", "The values with spin–orbit coupling rest on a further run, with no atom moved. All the others leave it out.", "The hull is built from a list of measured and predicted phases of these elements, in the same method. Most of those were relaxed by a learned potential and then loosely by DFT, which in a few left the potential's cell as it was.", "In our tests the cohesive energies of 22 transition metals missed by 0.4 eV per atom on average, and a compound carries its elements' errors in proportion.", "A label such as Li1 counts that element's sites, in the structure's order.", "The formation energy is relative to bcc Li, bcc Ta, rhombohedral Sb and O₂ molecules.", "Our list of phases has no other structure of this formula, so none was compared.", "In a wide-gap oxide of Ti, V, Nb, Ta, Mo or W, the gap in r²SCAN is typically 0 to 15% below the measured edge of absorption, by our tests."], "structure": {"cell": {"a": 5.127, "c": 13.676}, "sites": [["Li", "3a", 0, 0, 0], ["Li", "3a", 0, 0, 0.4943], ["Ta", "3a", 0, 0, 0.2146], ["Sb", "3a", 0, 0, 0.7136], ["O", "9b", 0.0443, 0.3436, 0.7893], ["O", "9b", 0.0456, 0.702, 0.2897]], "relaxed_in": "r²SCAN", "before_relaxation": {"source": "a calculated one from the Alexandria database", "space_group": "R3", "cell": {"a": 5.2, "c": 13.819}, "sites": [["Li", "3a", 0, 0, 0], ["Li", "3a", 0, 0, 0.4946], ["Ta", "3a", 0, 0, 0.2145], ["Sb", "3a", 0, 0, 0.7136], ["O", "9b", 0.0471, 0.3443, 0.7894], ["O", "9b", 0.048, 0.705, 0.2894]]}}, "values": {"formation_energy_eV_per_atom": -2.39, "energy_above_hull_meV_per_atom": 9, "cohesive_energy_eV_per_atom": 5.46, "band_gap_eV": 3.85, "gap_is_direct": false, "least_direct_gap_eV": 4.24, "density_g_per_cm3": 6.6, "volume_Å3_per_atom": 10.38, "magnetic_order": "none", "formation_energy_with_spin_orbit_eV_per_atom": -2.385, "band_gap_with_spin_orbit_eV": 3.84, "least_direct_gap_with_spin_orbit_eV": 4.23, "dimensions_of_bonding": 3, "is_polar": true, "nearest_neighbours_Å": {"Ta–O": 1.95, "Sb–O": 1.96, "Li–O": 1.98}, "neighbours": {"Li1": "6 O (3 at 2.01 and 3 at 2.30 Å) [LiO₆ octahedron, uneven bonds, angles 73 to 112°]", "Li2": "6 O (3 at 1.98 and 3 at 2.36 Å) [LiO₆ octahedron, uneven bonds, angles 70 to 113°]", "Ta": "6 O (3 at 1.95 and 3 at 2.02 Å) [TaO₆ octahedron, angles 85 to 95°]", "Sb": "6 O (3 at 1.96 and 3 at 2.00 Å) [SbO₆ octahedron, angles 86 to 95°]", "O1": "1 Sb at 1.96 Å, 2 Li at 1.98 and 2.30 Å and 1 Ta at 2.02 Å", "O2": "1 Ta at 1.95 Å, 1 Sb at 2.00 Å and 2 Li at 2.01 and 2.36 Å"}, "shortest_distances_of_other_pairs_Å": {"Li–Ta": 2.94, "Li–Sb": 3.0, "Li–Li": 3.69, "Ta–Sb": 3.73}, "lowest_mixture_of_other_formulas": [{"formula": "LiSbO3", "space_group": "Pnna", "share_of_atoms": 0.5, "formation_energy_eV_per_atom": -1.853, "structure_is_from": "the Materials Project"}, {"formula": "LiTaO3", "space_group": "R3c", "share_of_atoms": 0.5, "formation_energy_eV_per_atom": -2.946, "structure_is_from": "the Materials Project"}], "energy_above_that_mixture_meV_per_atom": 9}, "notes_on_the_results": {"notes": ["Through its 6 O, Li1 shares a face with 1 Ta, edges with 3 Sb, and corners with 6 Li (Li–O–Li 119 to 120°) and 3 Ta. Through its 6 O, Li2 shares a face with 1 Sb, edges with 3 Ta, and corners with 6 Li (Li–O–Li 119 to 120°) and 3 Sb. Through its 6 O, Ta shares a face with 1 Li, edges with 3 Li, and corners with 3 Li and 6 Sb. Through its 6 O, Sb shares a face with 1 Li, edges with 3 Li, and corners with 3 Li and 6 Ta.", "No moments survive from a start with parallel spins.", "The band gap is indirect, from a point near k = (0.17, 0.08, 0.08) to the zone-boundary point k = (0, 0.5, 1). The least direct gap lies at the zone-boundary point k = (0, 0.5, 1). Here k is in the reciprocal axes of the conventional cell."]}, "run_times": {"relaxation_and_ground_state": ["The learned potential PET-MAD, first guess at the structure, which DFT may not use (10 atoms): 11 s on 4 vCPUs (Intel Xeon).", "r²SCAN single point, 3 runs (10 atoms): from 6 s (4×4×4 k-mesh) to 22 s (432 k-points) on 4 vCPUs (Intel Xeon), summing to 40 s.", "r²SCAN relaxation (10 atoms, 98 k-points, 7 steps): 13 s on 4 vCPUs (Intel Xeon).", "r²SCAN single point with band energies, 2 runs (10 atoms, 98 k-points): 10 s (bands at 22 k-points) and 17 s (bands at 91 k-points) on 4 vCPUs (Intel Xeon).", "r²SCAN+SOC single point with band energies (10 atoms, 4×4×4 k-mesh, bands at 11 k-points): 23 s on 4 vCPUs (Intel Xeon).", "Together these used 7.6 vCPU-minutes."]}}